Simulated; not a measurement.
{"property": "how strain changes a hop's barrier", "host": "zinc-blende GaP", "formula": "GaP", "defect": "S on a site of P paired with a vacancy of P", "symbol": "S_P–v_P", "method": "Plane-wave PAW DFT, in a supercell of 256 sites with one k-point away from Γ, Gaussian smearing of 0.01 eV and no symmetry, at 0 K and without vibrations, dispersion or spin–orbit coupling. The starts are the lowest form and the highest saddle of the lowest path for long-range travel that a search with elastic bands had found in r²SCAN, without strain and with an older build. That path keeps the vacancy within 5.4 Å of the guest. r²SCAN relaxed the atoms to 0.005 eV/Å without strain, and to 0.01 at each strain of the series. The saddle, to twice those forces, came from a minimum-mode search that tested its curvature and order once but not its ends, and was mostly followed by relaxations across that mode and our own Newton steps along it. HSE06 and PBEsol each moved the atoms again, without strain. Each method has its own lattice and elastic constants, and its cutoff's middle is 450 eV in r²SCAN, 390 eV in HSE06 and 390 eV in PBEsol. Each relaxed cell was searched for lower electronic states. A strained one starts from the unstrained structure and magnetic order, so another form may come lower under strain. Dipoles come from the stress less the perfect supercell's, averaged over the defect's own symmetry. Charged formation energies have Kumagai and Oba's correction, with r²SCAN's static permittivity and its slope in the strain. Their dipoles take the band edge's own slope, in place of the program's estimated offset. A barrier is a plain difference of energies.", "known_error": "This kind missed its check against measurements. The main methods missed five measured migration volumes, all small, by 93% of their mean size on average. Only one was in a host with a gap, germanium, where r²SCAN has the right sign but over twice the size. No saddle's anisotropy was checked. A migration volume can depend on the supercell's size, mostly in oxides and Ge. In r²SCAN a larger supercell changed 13 of 77 migration volumes by over 10% and 0.5 Å³, with a median of 19% among those. Ten of them were among the 32 in oxides, and two among the five in Ge.", "definitions": "Strain and stress are positive in tension. The conventional cell's a lies along x and its b in the plane of x and y, and tensors are listed as xx, yy, zz, yz, xz and xy. The elastic dipole is minus the formation energy's slope in the strain, with the atoms' chemical potentials fixed. The relaxation volume is that energy's slope in the pressure, where 1 Å³ is 6.24 meV/GPa. It's the crystal's change of volume at a fixed number of sites. An atom's listed neighbours are only its nearest, and may leave out bonds that are over about a tenth longer. So these volumes and the series leave out the new site that a vacancy's atom may take elsewhere, which its formation volume and enthalpy would include. A charged defect's values depend on where its electrons go, and have the Fermi level tied to the valence band's top unless they name the conduction band. Where a strain splits either edge, dipoles and slopes take its mean. The barrier is the saddle's energy over the lowest form's, which needn't lie beside it, and leaves out the defect's formation. The migration dipole is the saddle's less the mean over the lowest form's orientations, and a positive migration volume means that pressure raises the barrier. Under biaxial strain the crystal is a film on the named plane with a free face, and under uniaxial stress a bar along the named direction with free sides, both by linear elasticity. Slopes are for the printed orientation under each equivalent plane or direction. The series takes at each sign the one that lowers the energy most, as if the defect could turn, and does so for the form and the saddle separately, so it gives the easiest copy of this hop, which needn't be enough for long-range travel. The barrier's slopes hold only while a strain splits the lowest form's orientations by less than kT.", "notes": ["The guest and the vacancy have formal charges of one sign, so the pair may not stay together.", "Another saddle on the path lay within 0.15 eV of this one, and could become the highest under strain.", "Another form lay within 0.15 eV of the lowest, and could fall below it under strain.", "At the charge +2: In the search this pair lay above its separated parts at every Fermi level, so it isn't bound, and would last only while they can't move.", "This charge needn't be the stable one at a given Fermi level."], "host_crystal": {"space_group": "F-43m", "a_b_c_Å": {"r²SCAN": [5.452, 5.452, 5.452], "HSE06": [5.465, 5.465, 5.465], "PBEsol": [5.438, 5.438, 5.438]}, "volume_per_atom_Å3": {"r²SCAN": 20.26, "HSE06": 20.4, "PBEsol": 20.1}, "bulk_modulus_GPa": {"r²SCAN": 88, "HSE06": 88, "PBEsol": 85}, "elastic_constants_in_r²SCAN_GPa": {"C11": 142, "C12": 61, "C44": 73}, "band_gap_eV": {"r²SCAN": 1.85, "HSE06": 2.27, "PBEsol": 1.46}, "gap_under_pressure_meV_per_GPa": {"r²SCAN": -19.1, "HSE06": -20.1, "PBEsol": -21.1}}, "lowest_form": {"charge": 2, "net_spin_μB": 0, "structure_in_r²SCAN": {"point_group_within_0.04_Å": "1", "in_words": "One S has 4 Ga at 2.42 to 2.55 Å, and lies on a site of P, which in the perfect crystal has 4 neighbours at a mean 2.36 Å. A site of P, which in the perfect crystal has 4 neighbours at a mean 2.36 Å, is empty, with 1 Ga at 1.87 Å, 1 Ga at 2.19 Å and 2 Ga at 2.66 to 2.73 Å from its middle. The host's other largest moves are Ga by 0.51 Å and Ga by 0.37 Å.", "nearest_atoms_Å": ["S -1.35 -1.36 -0.01", "Ga 0.36 0.19 1.08", "Ga 2.56 -0.02 -1.20", "Ga -2.80 0.01 -1.38", "Ga 0.00 -2.80 -1.40", "Ga -2.78 -2.78 1.41", "Ga -0.20 2.89 -1.52", "Ga 2.93 2.93 1.59"]}, "Bader_charges_and_volumes_in_r²SCAN": "S -0.96 e and 26.5 Å³; the perfect host's Ga +0.92 e and 14.7 Å³; the perfect host's P -0.92 e and 25.8 Å³", "elastic_dipole_eV": {"r²SCAN": [-1.8, 0.9, -2.7, 0.7, 4.4, 0.8], "HSE06": [-1.7, 1.1, -2.5, 0.7, 4.5, 0.8], "PBEsol": [-2.3, -0.5, -3.3, 0.8, 3.5, 0.8]}, "relaxation_volume_Å3": {"r²SCAN": -2.2, "HSE06": -1.9, "PBEsol": -3.9}, "relaxation_volume_with_the_Fermi_level_at_the_conduction_band_Å3": {"r²SCAN": -8.3, "HSE06": -8.3, "PBEsol": -10.7}}, "saddle": {"charge": 2, "net_spin_μB": 0, "structure_in_r²SCAN": {"point_group_within_0.04_Å": "1", "in_words": "One S has 4 Ga at 2.42 to 2.46 Å, and lies on a site of P, which in the perfect crystal has 4 neighbours at a mean 2.36 Å. One P lies between the sites, with 1 Ga at 2.22 Å and 2 Ga at 2.38 to 2.41 Å. A site of P, which in the perfect crystal has 4 neighbours at a mean 2.36 Å, is empty, with 1 Ga at 2.24 Å, 1 Ga at 2.42 Å, 1 Ga at 2.75 Å and 1 Ga at 3.40 Å from its middle. A site of P, which in the perfect crystal has 4 neighbours at a mean 2.36 Å, is empty, with 1 Ga at 1.99 Å and 3 Ga at 2.35 to 2.46 Å from its middle. The host's other largest moves are Ga by 1.06 Å and Ga by 0.39 Å.", "nearest_atoms_Å": ["S 2.22 0.93 -1.10", "P -1.04 0.09 0.71", "Ga 1.16 0.14 0.93", "Ga -2.03 -0.58 -2.29", "Ga 0.96 2.09 2.81", "Ga -2.06 2.15 0.08", "Ga -2.02 -0.60 2.81", "Ga 3.67 2.34 0.24", "Ga -2.11 -3.17 0.20", "Ga 0.73 2.26 -2.54", "Ga 3.59 -0.54 -2.53", "Ga 1.00 -3.47 -2.75"]}, "Bader_charges_and_volumes_in_r²SCAN": "S -0.97 e and 27.2 Å³; P -0.77 e and 27.3 Å³", "elastic_dipole_eV": {"r²SCAN": [13.2, -1.1, -2.1, -0.5, 5.1, 4.7], "HSE06": [12.9, -1.3, -2.5, -0.3, 4.6, 4.1], "PBEsol": [11.2, -2.2, -3.1, -0.1, 4.6, 4.1]}, "relaxation_volume_Å3": {"r²SCAN": 6.1, "HSE06": 5.5, "PBEsol": 3.7}, "relaxation_volume_with_the_Fermi_level_at_the_conduction_band_Å3": {"r²SCAN": 0.0, "HSE06": -0.9, "PBEsol": -3.1}}, "hop": {"largest_moves_between_its_ends": "Ga by (0.4, 1.1, 1.1) Å and P by (-0.6, -0.8, -1.0) Å", "barrier_eV": {"r²SCAN": 2.56, "HSE06": 2.62, "PBEsol": 2.27}, "migration_dipole_eV": {"r²SCAN": [14.4, 0.1, -0.9, -0.5, 5.1, 4.7], "HSE06": [13.9, -0.2, -1.4, -0.3, 4.6, 4.1], "PBEsol": [13.2, -0.2, -1.0, -0.1, 4.6, 4.1]}, "migration_volume_Å3": {"r²SCAN": 8.3, "HSE06": 7.4, "PBEsol": 7.6}, "slopes_of_the_barrier": {"meV_per_%_of_biaxial_strain": {"(0 0 1)": {"r²SCAN": -153, "HSE06": -149, "PBEsol": -140}, "(0 1 0)": {"r²SCAN": -135, "HSE06": -127, "PBEsol": -124}, "(1 0 0)": {"r²SCAN": 130, "HSE06": 136, "PBEsol": 130}}, "meV_per_%_of_strain_under_uniaxial_stress": {"[1 1 0]": {"r²SCAN": -123, "HSE06": -115, "PBEsol": -111}, "[1 -1 0]": {"r²SCAN": -27, "HSE06": -31, "PBEsol": -26}, "[1 0 -1]": {"r²SCAN": -14, "HSE06": -15, "PBEsol": -13}, "[0 1 1]": {"r²SCAN": 69, "HSE06": 69, "PBEsol": 65}, "[0 1 -1]": {"r²SCAN": 59, "HSE06": 63, "PBEsol": 62}, "[1 0 1]": {"r²SCAN": -119, "HSE06": -109, "PBEsol": -108}}}, "classical_rates_with_an_assumed_prefactor_of_1e13_per_s": {"at_400_°C": {"log10_of_hops_per_s": {"r²SCAN": -6.2, "HSE06": -6.6, "PBEsol": -4.0}, "factor_at_1_GPa_of_pressure": {"r²SCAN": 0.41, "HSE06": 0.45, "PBEsol": 0.44}, "range_of_the_methods_in_decades": 2.6}}}, "agreement_of_the_methods": "Each of the defect's volumes and slopes has 3 methods. Of the 14 that aren't close to zero, they agree on every sign, and their range is a median 10% of the largest size.", "series_in_r²SCAN": {"hydrostatic_pressure": {"volume_change_%": [-1.5, 0.0, 1.5], "pressure_GPa": [1.36, 0.0, -1.27], "lowest_form": {"mean_distance_from_S_to_its_4_nearest_Ga_Å": [2.447, 2.46, 2.475], "mean_distance_from_an_empty_site_of_P_to_its_neighbours_Å": [2.321, 2.364, 2.407]}, "saddle": {"mean_distance_from_S_to_its_4_nearest_Ga_Å": [2.428, 2.443, 2.459], "mean_distance_from_an_empty_site_of_P_to_its_neighbours_less_any_that_has_left_its_site_Å": [2.472, 2.5, 2.526]}, "barrier_eV": [2.632, 2.564, 2.496]}, "biaxial_strain_on_(0 0 1)_unless_another_is_named": {"strain_%": [-2.0, -1.0, 0.0, 1.0, 2.0], "stress_GPa": [-3.24, -1.57, 0.0, 1.46, 2.83], "volume_change_per_unit_strain": 1.15, "lowest_form": {"plane": ["(0 1 0)", "(0 1 0)", null, "(0 0 1)", "(0 0 1)"], "mean_distance_from_S_to_its_4_nearest_Ga_Å": [2.436, 2.448, 2.46, 2.47, 2.48], "mean_distance_from_an_empty_site_of_P_to_its_neighbours_Å": [2.321, 2.341, 2.364, 2.396, 2.425]}, "saddle": {"plane": ["(1 0 0)", "(1 0 0)", null, "(0 0 1)", "(0 0 1)"], "mean_distance_from_S_to_its_4_nearest_Ga_Å": [2.418, 2.431, 2.443, 2.451, 2.459], "mean_distance_from_an_empty_site_of_P_to_its_neighbours_less_any_that_has_left_its_site_Å": [2.449, 2.473, 2.5, 2.516, 2.532]}, "barrier_eV": [2.351, 2.466, 2.564, 2.434, 2.3]}, "uniaxial_stress_along_[1 1 0]_unless_another_is_named": {"strain_%": [-1.0, 0.0, 1.0], "stress_GPa": [-1.52, 0.0, 1.45], "volume_change_per_unit_strain": 0.56, "lowest_form": {"direction": ["[1 0 -1]", null, "[1 0 1]"], "mean_distance_from_S_to_its_4_nearest_Ga_Å": [2.453, 2.46, 2.466], "mean_distance_from_an_empty_site_of_P_to_its_neighbours_Å": [2.359, 2.364, 2.382]}, "saddle": {"direction": ["[0 1 1]", null, "[1 1 0]"], "mean_distance_from_S_to_its_4_nearest_Ga_Å": [2.436, 2.443, 2.444], "mean_distance_from_an_empty_site_of_P_to_its_neighbours_less_any_that_has_left_its_site_Å": [2.484, 2.5, 2.506]}, "barrier_eV": [2.565, 2.564, 2.468]}}, "run_times": ["r²SCAN relaxation and search for lower states of the perfect supercell, in the DFT code (256 atoms): 176 s on 32 vCPUs (AMD EPYC).", "r²SCAN relaxation and search for lower states, in the DFT code (255 atoms): 333 s on 32 vCPUs (AMD EPYC 9755).", "r²SCAN relaxations and searches for lower states under strain of the perfect supercell, in the DFT code, 8 runs (256 atoms): 272 to 649 s each on 32 vCPUs (AMD EPYC).", "r²SCAN relaxations and searches for lower states under strain, in the DFT code (255 atoms): 2,433 s on 32 vCPUs (AMD EPYC 9755).", "r²SCAN saddle search and search for lower states, in the DFT code (255 atoms): 2,249 s on 32 vCPUs (AMD EPYC 9755).", "r²SCAN saddle searches and searches for lower states under strain, in the DFT code (255 atoms): 6,299 s on 32 vCPUs (Intel Xeon 6975P-C).", "HSE06 relaxation and search for lower states of the perfect supercell, in the DFT code (256 atoms): 56 s on one H200.", "HSE06 relaxation and search for lower states, in the DFT code (255 atoms): 70 s on one H100.", "HSE06 saddle search and search for lower states, in the DFT code (255 atoms): 404 s on one H100.", "PBEsol relaxation and search for lower states of the perfect supercell, in the DFT code (256 atoms): 196 s on 16 vCPUs (AMD EPYC).", "PBEsol relaxation and search for lower states, in the DFT code (255 atoms): 475 s on 16 vCPUs (Intel Xeon 6975P-C).", "PBEsol saddle search and search for lower states, in the DFT code (255 atoms): 415 s on 16 vCPUs (Intel Xeon 6975P-C)."]}